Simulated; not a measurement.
{"formula": "Li4V2OF7", "space_group": "Cm", "property": "band gap", "method": {"name": "HSE06, without phonons or spin–orbit coupling", "program": "dft", "known_error": "In our tests on seven magnetic oxides of Ti or V, HSE06's gap was 0.9 to 2.2 eV wider than the measured one."}, "notes": ["Whether the gap is direct is judged in the zone of the magnetic cell, which is twice as large as the crystal's primitive cell and folds its bands.", "HSE06 can hold up moments and open a false gap in a compound that is really a metal, as many with one d electron or a mixed valence are.", "The remaining notes are on the crystal's structure and ground state.", "r²SCAN+U can choose the wrong magnetic order, or give one to a crystal that really has none."], "values": {"band_gap_eV": 1.33, "gap_type": "indirect, but nearly direct", "least_direct_gap_eV": 1.36, "sizes_of_the_largest_moments_within_atomic_spheres_μB": {"V": 1.84}}, "structure": {"cell": {"a": 10.122, "b": 6.043, "c": 5.844, "beta": 124.73}, "sites": [["Li", "2a", 0, 0, 0], ["Li", "2a", 0.0082, 0, 0.5105], ["Li", "2a", 0.3716, 0, 0.1041], ["Li", "2a", 0.612, 0, 0.871], ["V", "4b", 0.2477, 0.2438, 0.509], ["O", "2a", 0.2474, 0, 0.7097], ["F", "2a", 0.243, 0, 0.2519], ["F", "2a", 0.7523, 0, 0.2709], ["F", "2a", 0.7524, 0, 0.7502], ["F", "4b", 0.0062, 0.2387, 0.2483], ["F", "4b", 0.4896, 0.2703, 0.7361]], "relaxed_in": "r²SCAN+U (U = 1 eV on V)", "starting_structure": "a calculated one from the Materials Project"}, "ground_state": {"method": "r²SCAN+U", "program": "dft", "energy_above_hull_meV_per_atom": 60, "band_gap_eV": 0.74, "magnetic_order": "antiferromagnetic"}, "notes_on_the_results": {"notes": ["The remaining notes are on the crystal's structure and ground state.", "The crystal's relaxation began in space group P1 with 14 atoms in the primitive cell, and ended within 0.03 Å of the higher symmetry of space group Cm."]}, "run_times": {"this_property": ["HSE06 single point with band energies (28 atoms, 24 k-points, bands at 4 k-points, spin-polarised): 75 s on 16 vCPUs (Intel Xeon)."]}}